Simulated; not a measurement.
{"formula": "Bi2(SO4)3", "space_group": "C2/c", "property": "electric field gradients and quadrupole couplings", "method": {"name": "r²SCAN", "program": "dft", "known_error": "In our tests on 74 crystals, 83 quadrupole couplings of various elements lay typically 10% from the measured ones, and within 25% four times in five, though small ones can be far off."}, "notes": ["The gradients are for atoms at rest. Vzz is the tensor's principal value of largest size. A coupling is the size of eQVzz/h, for the isotope's tabulated quadrupole moment Q (Stone, IAEA, INDC(NDS)-0833, 2021, and for Bi arXiv:2503.19488). A site's number counts its element's sites in the structure's order. The gradients are calculated with harder PAW data than usual, which can change the gradients at elements other than Bi by about a tenth.", "Spin–orbit coupling is left out, which can move the gradients at and beside Bi. In our tests it moved some heavy elements' by next to nothing, and Bi's in Bi₂Se₃ by over half.", "The remaining notes are on the crystal's structure and ground state.", "A crystal with this formula and space group has been made, but this one began from another, predicted structure, and needn't have the same arrangement of atoms.", "With spin–orbit coupling a gap in r²SCAN is usually too narrow, so it needn't be nearer the real one than the gap without."], "caution": "Some of these results are doubtful; see the notes after them.", "values": {"sites": {"Bi": {"Vzz_1e21_V_per_m2": -14.4, "asymmetry": 0.66, "Vzz_axis": "at 26° to its shortest bond (to O)", "isotope": "209Bi", "quadrupole_coupling_size_MHz": 147, "highest_NQR_line_MHz": 23.7}, "S1": {"Vzz_1e21_V_per_m2": 0.84, "asymmetry": 0.57, "isotope": "33S", "quadrupole_coupling_size_MHz": 1.41, "highest_NQR_line_MHz": 0.742}, "S2": {"Vzz_1e21_V_per_m2": 1.67, "asymmetry": 0.81, "isotope": "33S", "quadrupole_coupling_size_MHz": 2.8, "highest_NQR_line_MHz": 1.55}, "O1": {"Vzz_1e21_V_per_m2": 15.1, "asymmetry": 0.02, "isotope": "17O", "quadrupole_coupling_size_MHz": 9.33, "highest_NQR_line_MHz": 2.8}, "O2": {"Vzz_1e21_V_per_m2": 14.7, "asymmetry": 0.22, "isotope": "17O", "quadrupole_coupling_size_MHz": 9.11, "highest_NQR_line_MHz": 2.71}, "O3": {"Vzz_1e21_V_per_m2": 15.0, "asymmetry": 0.12, "isotope": "17O", "quadrupole_coupling_size_MHz": 9.3, "highest_NQR_line_MHz": 2.78}, "O4": {"Vzz_1e21_V_per_m2": 13.7, "asymmetry": 0.14, "isotope": "17O", "quadrupole_coupling_size_MHz": 8.49, "highest_NQR_line_MHz": 2.54}, "O5": {"Vzz_1e21_V_per_m2": 14.4, "asymmetry": 0.15, "isotope": "17O", "quadrupole_coupling_size_MHz": 8.9, "highest_NQR_line_MHz": 2.66}, "O6": {"Vzz_1e21_V_per_m2": 13.6, "asymmetry": 0.14, "isotope": "17O", "quadrupole_coupling_size_MHz": 8.41, "highest_NQR_line_MHz": 2.51}}}, "structure": {"cell": {"a": 15.948, "b": 9.319, "c": 9.717, "beta": 125.91}, "sites": [["Bi", "8f", 0.1099, 0.2507, 0.068], ["S", "4e", 0, 0.0256, 0.25], ["S", "8f", 0.1327, 0.398, 0.7518], ["O", "8f", 0.0538, 0.1154, 0.2004], ["O", "8f", 0.0591, 0.2809, 0.6425], ["O", "8f", 0.0796, 0.0635, 0.8957], ["O", "8f", 0.0833, 0.4614, 0.1845], ["O", "8f", 0.16, 0.3805, 0.9258], ["O", "8f", 0.2261, 0.3844, 0.7567]], "relaxed_in": "r²SCAN", "starting_structure": "a calculated one from the Alexandria database"}, "ground_state": {"method": "r²SCAN", "program": "dft", "energy_above_hull_meV_per_atom": 32, "magnetic_order": "none"}, "notes_on_the_results": {"notes": ["By Löwdin's projections, Bi's p orbital along the axis of Vzz holds 0.45 electrons, and the two across it 0.43 each on average. These counts move charge from anions to cations, so they compare only between sites with like neighbours, and to about 0.03 electron. In our tests an imbalance of under 0.2 electron followed the gradient poorly.", "Where the asymmetry is near 1, Vzz's sign and axis say little.", "The remaining notes are on the crystal's structure and ground state.", "The crystal lies 32 meV per atom above another structure of this formula, one from the Materials Project in space group C2/c too but with its atoms arranged differently.", "Without spin–orbit coupling, a wide gap in r²SCAN of an oxide of Bi is typically within about 10% of the measured edge of absorption."]}, "run_times": {"this_property": ["r²SCAN single point with electric field gradients (34 atoms, 4×4×4 k-mesh, 800 eV cutoff): 38 s on 16 vCPUs (AMD EPYC).", "r²SCAN single point (34 atoms, 4×4×4 k-mesh): 24 s on 16 vCPUs (AMD EPYC).", "Together these used 17 vCPU-minutes."]}}